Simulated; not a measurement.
{"formula": "Zr2Co2Al", "space_group": "Cmmm", "property": "altermagnetism and spin splitting", "method": {"name": "r²SCAN", "program": "dft", "known_error": "Its classing of a given order agreed with a second analysis for all 137 antiferromagnets in our tests, so it is as sure as the calculated order and structure."}, "notes": ["In the calculated order, spins are opposed in all of the Co–Co pairs at 2.61 Å and in none at 3.18 Å. The real crystal's pattern can be another.", "The remaining notes are on the crystal's structure and ground state.", "r²SCAN puts the magnetic metals Cr, Fe and Co too low in energy beside many of their compounds, so one that has been made can seem unstable, most of all where that element is among its competing phases.", "r²SCAN can give a metal moments that are too large, or that the real one lacks, and can choose the wrong order."], "caution": "The crystal's structure or ground state is in some doubt; see the notes after the results.", "structure": {"cell": {"a": 4.01, "b": 13.008, "c": 3.183}, "sites": [["Zr", "4i", 0, 0.1422, 0], ["Co", "4j", 0, 0.3143, 0.5], ["Al", "2c", 0.5, 0, 0.5]], "relaxed_in": "r²SCAN", "starting_structure": "a guess, made by putting other elements into a structure that a learned potential had relaxed, and scaling its cell"}, "values": {"is_altermagnet": false, "largest_spin_moment_within_a_sphere_μB": 0.95}, "ground_state": {"method": "r²SCAN", "program": "dft", "energy_above_hull_meV_per_atom": 124, "magnetic_order": "antiferromagnetic"}, "notes_on_the_results": {"notes": ["It isn't an altermagnet, since a translation takes one spin's atoms to the other's, which makes the two spins' bands the same at every k-point. None of the orders that were searched is one.", "The remaining notes are on the crystal's structure and ground state.", "Started from a learned potential's guess instead, DFT relaxes the crystal into another form, with space group Cmmm and 16.61 Å³ per atom, which is 21 meV per atom lower.", "Another structure of this formula, one from OQMD in space group Immm, lies 57 meV per atom below the crystal."]}}